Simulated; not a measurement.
{"formula": "BaYFe2O5", "space_group": "P4/mmm", "property": "band gap", "method": {"name": "HSE06, without phonons or spin–orbit coupling", "program": "dft", "known_error": "In our tests on 44 magnetic insulators of 3d metals, HSE06 missed the measured gap, mostly an edge of absorption, by 0.7 eV on average, and was usually too wide."}, "notes": ["Whether the gap is direct is judged in the zone of the magnetic cell, which is twice as large as the crystal's primitive cell and folds its bands.", "The remaining notes are on the crystal's structure and ground state.", "A measured crystal that otherwise matches it is reported with a distortion to a lower symmetry, which the calculated one lacks.", "r²SCAN+U can choose the wrong magnetic order, or give one to a crystal that really has none."], "caution": "The crystal's structure or ground state is in some doubt; see the notes after the results.", "structure": {"cell": {"a": 3.931, "c": 7.462}, "sites": [["Ba", "1a", 0, 0, 0], ["Y", "1b", 0, 0, 0.5], ["Fe", "2h", 0.5, 0.5, 0.2726], ["O", "1c", 0.5, 0.5, 0], ["O", "4i", 0, 0.5, 0.3119]], "relaxed_in": "r²SCAN+U (U = 2.5 eV on Fe)", "starting_structure": "a calculated one from the Materials Project"}, "values": {"band_gap_eV": 1.63, "gap_type": "indirect, but nearly direct", "least_direct_gap_eV": 1.65, "sizes_of_the_largest_moments_within_atomic_spheres_μB": {"Fe": 3.74}}, "ground_state": {"method": "r²SCAN+U", "program": "dft", "energy_above_hull_meV_per_atom": 36, "band_gap_eV": 1.0, "magnetic_order": "antiferromagnetic"}, "notes_on_the_results": {"notes": ["The remaining notes are on the crystal's structure and ground state.", "Another structure of this formula, one from the Materials Project in space group Pmma, lies 17 meV per atom below the crystal.", "The lowest calculated mixture of competing phases rests on the fitted energy of Fe, with which that metal's compounds are usually off by 0.1 eV for each of its atoms, and seldom by over 0.3. Alloys and other metal-rich compounds of Fe are left out in r²SCAN+U, and one of them might lower the mixture."]}, "run_times": {"this_property": ["HSE06 single point with band energies (18 atoms, 32 k-points, bands at 4 k-points, spin-polarised): 2.2 min on 16 vCPUs (AMD EPYC)."]}}